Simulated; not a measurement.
{"formula": "SrTi(BO3)2", "space_group": "R-3", "property": "relaxed structure and formation energy", "method": {"name": "r²SCAN", "program": "dft", "known_error": "On oxides and halides in our tests, it missed measured formation enthalpies by 0.07 eV per atom and volumes by 1% on average. Its competing phases and elements may have used any of our builds. Put on one zero, their energies agreed within 0.13 meV per atom in nine of ten, but about one magnetic run in fifty ended in another state."}, "notes": ["A learned potential took the relaxation's first steps, and DFT finished it. No distortion of lower symmetry was looked for, except any that an order of spins or orbitals brings, so the crystal may be unstable against one.", "The hull is built from a list of measured and predicted phases of these elements, in the same method. Most of those were relaxed by a learned potential and then loosely by DFT, which in a few left the potential's cell as it was.", "In our tests the cohesive energies of 22 transition metals missed by 0.4 eV per atom on average, and a compound carries its elements' errors in proportion.", "Our list of phases has no other structure of this formula, so none was compared.", "In a wide-gap oxide of Ti, V, Nb, Ta, Mo or W, the gap in r²SCAN is typically 0 to 15% below the measured edge of absorption, by our tests."], "values": {"formation_energy_eV_per_atom": -3.048, "energy_above_hull_meV_per_atom": 8, "cohesive_energy_eV_per_atom": 6.64, "band_gap_eV": 3.48, "gap_is_direct": false, "least_direct_gap_eV": 3.6, "density_g_per_cm3": 3.73, "volume_Å3_per_atom": 11.26, "magnetic_order": "none", "dimensions_of_bonding": 3, "is_polar": false, "nearest_neighbours_Å": {"B–O": 1.37, "Ti–O": 1.96, "Sr–O": 2.56}, "neighbours": {"Sr": "6 O at 2.56 Å [SrO₆ octahedron; 6 more O at 3.26 Å]", "Ti": "6 O at 1.96 Å [TiO₆ octahedron]", "B": "3 O at 1.37 Å", "O": "1 B at 1.37 Å, 1 Ti at 1.96 Å (B–O–Ti 132°) and 1 Sr at 2.56 Å"}, "shortest_distances_of_other_pairs_Å": {"Sr–Ti": 3.91}, "lowest_mixture_of_other_formulas": [{"formula": "SrB4O7", "space_group": "Pmn2_1", "share_of_atoms": 0.6, "formation_energy_eV_per_atom": -2.823, "structure_is_from": "the Materials Project"}, {"formula": "SrTiO3", "space_group": "I4/mcm", "share_of_atoms": 0.25, "formation_energy_eV_per_atom": -3.454, "structure_is_from": "the Materials Project"}, {"formula": "TiO2", "space_group": "I4_1/amd", "share_of_atoms": 0.15, "formation_energy_eV_per_atom": -3.326, "structure_is_from": "the Materials Project"}], "energy_above_that_mixture_meV_per_atom": 8}, "structure": {"cell": {"a": 4.916, "c": 16.144}, "sites": [["Sr", "3a", 0, 0, 0], ["Ti", "3b", 0, 0, 0.5], ["B", "6c", 0, 0, 0.2352], ["O", "18f", 0.026, 0.4291, 0.9045]], "relaxed_in": "r²SCAN", "before_relaxation": {"source": "a calculated one, made by putting other elements into a structure from the Materials Project or the Crystallography Open Database and relaxing it with the learned potential PET-OMat", "space_group": "R-3", "cell": {"a": 4.955, "c": 16.392}, "sites": [["Sr", "3a", 0, 0, 0], ["Ti", "3b", 0, 0, 0.5], ["B", "6c", 0, 0, 0.2346], ["O", "18f", 0.0265, 0.4283, 0.9041]]}}, "notes_on_the_results": {"notes": ["Through its 6 O, Sr shares corners with 6 Ti and 6 B. Through its 6 O, Ti shares corners with 6 Sr and 6 B. Through its 3 O, B shares corners with 3 Sr and 3 Ti.", "The formation energy is relative to fcc Sr (ferromagnetic in r²SCAN, unlike the real metal; the moments lower that metal by about 8 meV per Sr atom), ω-Ti (lower in r²SCAN than its usual form), α-rhombohedral B and O₂ molecules.", "The TiO₂ in the mixture lies 14 meV per atom below its usual form, which is in space group P4_2/mnm (COD 9001681).", "No moments survive from a start with parallel spins.", "The band gap is indirect, from the zone-boundary point k = (0, 0.5, 1) to Γ. The least direct gap lies at Γ. Here k is in the reciprocal axes of the conventional cell."]}, "run_times": {"relaxation_and_ground_state": ["The learned potential PET-MAD, first guess at the structure, which DFT may not use (10 atoms): 11 s on 4 vCPUs (Intel Xeon).", "r²SCAN single point, 2 runs (10 atoms): 6 s (98 k-points, spin-polarised) and 6 s (432 k-points) on 4 vCPUs.", "r²SCAN relaxation (10 atoms, 98 k-points, 5 steps): 9 s on 4 vCPUs (Intel Xeon 6975P-C).", "r²SCAN single point with band energies, 2 runs (10 atoms, 98 k-points): 4 s (bands at 43 k-points) and 8 s (bands at 138 k-points) on 4 vCPUs.", "Together these used 2.9 vCPU-minutes."]}}